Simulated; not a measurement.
{"material": "amorphous SiO₂/largely crystalline HfO₂ with an oxide layer of 50% La and 50% Zr", "family": "dipole layers between amorphous silica and largely crystalline hafnia", "design": {"dopant": "Zr", "codopant": "La", "share": 50}, "added_cations_1e14_per_cm2": {"La": 3.63, "Zr": 3.63}, "method": "Learned potentials made this structure. NEP89 quenched the two films, and PET-MAD relaxed them, and then, with every mass set to 25 u, melted the middle of the stack at 5000 K, held it at 3200 K for 4.5 ps, cooled it to 1400 K in 9 ps and then to 100 K, and relaxed it. r²SCAN at 500 eV (PAW, Γ point, dipole correction) then relaxed it for up to 12 steps, towards 0.12 eV/Å. Atoms tagged 0 stayed where the potentials put them, and those tagged 2 moved as one body. The undoped stacks' and crystalline oxides' values were calculated beforehand in the DFT code, with the same PAW files. A threshold shift is the vacuum step of a blank, which is the same stack with a layer of HfO₂, less this stack's.", "check_against_measurements": "This method missed its check: for six elements, differences between mean shifts were 0.32 V off, where 0.25 was allowed and predicting no change gives 0.44. That supports a large change's direction, and not its size. The other quantities are unchecked. No measured shift was compared for Zr.", "limits": "There is no silicon channel, gate metal or fixed charge, and the layer was put at the interface by hand. The potentials have no explicit long-range electrostatics. PET-MAD's energies favour large dipoles more than r²SCAN's do, so it probably exaggerates differences between layers. The slab's free faces can set its gap. The melt's height is fixed by an assumed volume for each oxide, which the added thickness mostly repeats.", "note": "This is one small glass. Its step scatters from glass to glass by 0.6 to 1.2 V, depending on the layer, so only the mean of many is a prediction. A state's shares are as the DFT code divides it among the atoms, and another division would give other shares.", "zero_of_the_shifts": "The blank only adds HfO₂ to HfO₂, which should shift nothing, yet its vacuum step lies 0.26 ± 0.05 V from that of the stack with no layer, for an unknown cause. So the zero of these shifts is unsure by about that much, and those from the blank were mostly more negative than the measured ones.", "threshold_shift_of_all_cells_V": {"mean": -0.437, "standard_error": 0.067, "cells": 128, "mean_from_the_stack_with_no_layer": -0.173}, "r2SCAN": {"vacuum_step_hafnia_less_silica_eV": -1.32, "slab_gap_eV": 4.267, "highest_filled_state_shares": {"O": 0.94, "Si": 0.04, "Hf": 0.0, "Zr": 0.0, "La": 0.01}, "lowest_empty_state_shares": {"O": 0.35, "Si": 0.0, "Hf": 0.32, "Zr": 0.01, "La": 0.32}, "threshold_shift_V": 0.149, "largest_force_left_eV_per_angstrom": 0.111, "dopants": {"La": {"effective_coordination_number": 5.66, "oxygen_bond_angstrom": 2.467, "share_of_its_oxygens_on_Si": 0.29, "share_of_its_oxygens_on_Hf": 0.71}, "Zr": {"effective_coordination_number": 4.83, "oxygen_bond_angstrom": 2.054, "share_of_its_oxygens_on_Si": 0.47, "share_of_its_oxygens_on_Hf": 0.35}}, "Si_O_Si_bridges": 42, "oxygens_on_one_Si": 12, "O_O_bonds": 0}, "structure_from_the_learned_potentials": {"cell_angstrom": [10.5, 10.5, 29.0], "elements": "O O O O O Si Si O O O O O O O Si O O Si O O O Si Si Si Si O O Si O O O Si O Si O O O O O O O Si O O O Si O Si O O Si Si O O Si O Si O O Si Si O O O Si O Si O O Si O Si Hf Hf Hf Hf Hf O O O O Hf O O Hf O Hf Hf Hf O O O O Hf O Hf O O O O O O O O O O O O O O O Hf Hf O Hf O Hf O O O Hf O Hf O O O O Hf O Hf O Hf Hf Hf O O O O O O O O O Hf Zr La Zr O O O O La O O O O O O O La O La Zr Zr O O", "tags": "1110111100111110000111101000101100000110110110000100000100101100011000012121212121222121221112221112222122112112122122121111221111112122122122111111111111111111111111", "positions_angstrom": [[3.051, 6.055, 12.197], [2.47, 7.661, 10.377], [2.232, 4.723, 9.907], [6.349, 4.383, 5.636], [7.017, 8.857, 9.288], [3.47, 7.527, 11.674], [2.543, 4.681, 11.494], [3.392, 8.677, 12.791], [3.03, 7.819, 5.988], [0.044, 4.913, 8.366], [10.454, 0.242, 9.933], [7.672, 1.744, 11.361], [8.014, 9.595, 11.743], [10.052, 2.136, 15.215], [2.818, 4.743, 16.316], [4.617, 9.996, 6.156], [5.6, 1.878, 5.642], [1.66, 4.864, 8.423], [2.139, 3.711, 7.39], [5.02, 7.465, 11.165], [7.668, 7.103, 11.162], [5.412, 3.627, 11.54], [2.472, 8.839, 9.282], [7.954, 4.515, 5.9], [6.24, 6.503, 10.709], [3.749, 8.804, 8.337], [10.024, 2.492, 7.322], [2.183, 3.877, 5.769], [4.22, 0.81, 11.932], [4.959, 3.397, 7.715], [0.954, 10.16, 12.543], [8.911, 2.702, 11.293], [3.728, 3.622, 5.34], [8.817, 10.15, 6.036], [9.662, 0.844, 5.304], [1.021, 2.878, 5.174], [1.15, 9.013, 8.335], [6.833, 4.513, 17.431], [6.285, 6.388, 9.086], [2.187, 6.271, 7.827], [1.266, 4.208, 12.317], [3.214, 1.047, 10.674], [5.723, 0.973, 8.115], [9.494, 8.415, 9.751], [2.684, 10.109, 10.216], [6.803, 7.678, 8.187], [1.872, 5.429, 5.361], [10.202, 9.527, 8.819], [5.679, 7.827, 7.018], [6.115, 5.099, 11.516], [5.149, 3.364, 6.088], [10.038, 2.383, 5.694], [9.385, 9.998, 7.537], [8.171, 4.303, 7.516], [5.798, 0.552, 6.533], [3.669, 1.83, 9.366], [9.48, 3.697, 8.264], [8.848, 3.365, 5.154], [10.088, 1.818, 12.102], [4.233, 8.568, 6.823], [8.08, 8.57, 10.554], [9.243, 3.156, 9.767], [7.244, 10.468, 6.153], [8.555, 5.945, 5.384], [9.135, 7.288, 6.103], [5.82, 2.939, 10.128], [5.108, 2.283, 8.845], [8.223, 7.359, 7.462], [0.26, 7.228, 6.28], [1.817, 6.752, 6.316], [8.934, 8.699, 5.301], [0.575, 0.722, 11.36], [0.796, 1.302, 23.41], [6.002, 6.108, 16.253], [3.391, 3.052, 22.325], [4.998, 8.183, 19.747], [8.639, 6.552, 22.302], [6.501, 10.464, 16.972], [2.274, 4.801, 22.029], [0.854, 3.198, 19.517], [7.519, 4.803, 22.017], [9.99, 4.722, 19.627], [4.762, 3.056, 23.798], [7.204, 10.046, 23.835], [6.056, 1.3, 23.421], [4.691, 4.379, 18.956], [3.392, 6.554, 22.322], [7.623, 0.434, 18.661], [8.637, 10.052, 22.301], [1.948, 3.05, 23.846], [8.327, 3.622, 20.048], [7.26, 2.897, 15.312], [1.301, 5.737, 19.644], [6.056, 4.802, 23.418], [10.006, 3.052, 23.777], [0.8, 4.799, 23.412], [1.836, 1.726, 11.146], [8.922, 10.156, 20.158], [3.461, 6.857, 20.151], [4.801, 1.308, 21.84], [4.801, 8.302, 21.838], [7.205, 6.552, 23.833], [1.946, 6.552, 23.839], [2.765, 3.415, 17.287], [7.52, 8.301, 22.014], [10.048, 1.305, 21.82], [6.267, 2.041, 18.859], [8.082, 10.221, 14.666], [10.049, 8.306, 21.822], [9.724, 4.675, 17.605], [9.04, 1.626, 17.871], [6.058, 8.299, 23.417], [9.697, 6.378, 16.26], [7.204, 3.053, 23.835], [0.8, 8.303, 23.409], [6.23, 6.698, 19.319], [3.389, 10.055, 22.321], [4.76, 10.055, 23.793], [9.264, 4.754, 15.004], [1.945, 10.052, 23.842], [4.312, 9.744, 16.47], [8.952, 6.514, 20.117], [2.684, 4.262, 19.147], [1.969, 1.713, 14.094], [10.007, 6.553, 23.776], [4.76, 6.554, 23.798], [3.306, 2.609, 20.179], [7.636, 8.926, 16.094], [2.573, 9.648, 15.453], [2.063, 7.424, 18.717], [6.032, 9.974, 19.7], [6.532, 4.716, 19.404], [8.637, 3.053, 22.302], [4.639, 1.075, 19.693], [2.273, 1.304, 22.027], [10.048, 4.8, 21.824], [0.108, 7.263, 17.864], [2.275, 8.306, 22.028], [4.799, 4.807, 21.839], [3.818, 8.418, 18.067], [10.004, 10.058, 23.775], [7.52, 1.301, 22.024], [7.858, 6.853, 16.713], [9.607, 8.322, 19.428], [7.507, 4.246, 13.764], [5.251, 2.575, 16.658], [8.908, 3.105, 16.513], [8.552, 9.19, 17.883], [3.408, 10.084, 20.26], [2.598, 5.938, 17.393], [6.604, 5.848, 14.47], [6.628, 0.501, 12.83], [8.834, 3.973, 12.314], [3.809, 3.672, 11.657], [5.672, 8.128, 16.011], [6.002, 3.041, 12.936], [4.001, 0.807, 17.749], [0.972, 9.046, 19.404], [4.385, 4.831, 15.848], [10.39, 10.281, 14.616], [4.76, 0.413, 14.789], [0.925, 0.96, 19.845], [0.799, 3.269, 13.968], [3.1, 0.012, 13.624], [9.619, 8.168, 15.363], [1.669, 4.663, 15.206]]}, "structure_after_r2SCAN": {"cell_angstrom": [10.5, 10.5, 29.0], "elements": "O O O O O Si Si O O O O O O O Si O O Si O O O Si Si Si Si O O Si O O O Si O Si O O O O O O O Si O O O Si O Si O O Si Si O O Si O Si O O Si Si O O O Si O Si O O Si O Si Hf Hf Hf Hf Hf O O O O Hf O O Hf O Hf Hf Hf O O O O Hf O Hf O O O O O O O O O O O O O O O Hf Hf O Hf O Hf O O O Hf O Hf O O O O Hf O Hf O Hf Hf Hf O O O O O O O O O Hf Zr La Zr O O O O La O O O O O O O La O La Zr Zr O O", "tags": "1110111100111110000111101000101100000110110110000100000100101100011000012121212121222121221112221112222122112112122122121111221111112122122122111111111111111111111111", "positions_angstrom": [[2.897, 6.122, 12.244], [2.486, 7.679, 10.363], [2.23, 4.779, 9.901], [6.349, 4.383, 5.636], [7.056, 8.827, 9.344], [3.426, 7.556, 11.701], [2.369, 4.76, 11.516], [3.384, 8.793, 12.712], [3.03, 7.819, 5.988], [0.044, 4.913, 8.366], [10.299, 0.316, 9.8], [7.481, 1.53, 11.177], [8.177, 9.486, 11.847], [9.559, 1.937, 14.923], [2.124, 4.681, 16.096], [4.617, 9.996, 6.156], [5.6, 1.878, 5.642], [1.66, 4.864, 8.423], [2.139, 3.711, 7.39], [4.996, 7.413, 11.222], [7.639, 7.048, 11.185], [5.192, 3.593, 11.499], [2.462, 8.841, 9.268], [7.954, 4.515, 5.9], [6.2, 6.456, 10.719], [3.749, 8.804, 8.337], [10.024, 2.492, 7.322], [2.183, 3.877, 5.769], [3.926, 0.945, 11.834], [4.959, 3.397, 7.715], [0.799, 10.158, 12.307], [8.653, 2.581, 11.189], [3.728, 3.622, 5.34], [8.817, 10.15, 6.036], [9.662, 0.844, 5.304], [1.021, 2.878, 5.174], [1.15, 9.013, 8.335], [5.948, 4.531, 17.267], [6.262, 6.396, 9.094], [2.187, 6.271, 7.827], [1.008, 4.299, 12.184], [3.004, 1.133, 10.533], [5.723, 0.973, 8.115], [9.547, 8.382, 9.774], [2.541, 10.159, 10.145], [6.803, 7.678, 8.187], [1.872, 5.429, 5.361], [10.202, 9.527, 8.819], [5.679, 7.827, 7.018], [6.026, 5.016, 11.482], [5.149, 3.364, 6.088], [10.038, 2.383, 5.694], [9.385, 9.998, 7.537], [8.171, 4.303, 7.516], [5.798, 0.552, 6.533], [3.528, 1.819, 9.197], [9.48, 3.697, 8.264], [8.848, 3.365, 5.154], [9.878, 1.752, 11.982], [4.233, 8.568, 6.823], [8.142, 8.498, 10.592], [9.11, 3.141, 9.735], [7.244, 10.468, 6.153], [8.555, 5.945, 5.384], [9.135, 7.288, 6.103], [5.629, 2.887, 10.125], [5.01, 2.249, 8.799], [8.223, 7.359, 7.462], [0.26, 7.228, 6.28], [1.817, 6.752, 6.316], [8.934, 8.699, 5.301], [0.434, 0.778, 11.199], [-0.035, 1.215, 23.199], [5.287, 6.025, 16.012], [2.56, 2.965, 22.114], [4.204, 8.128, 19.553], [7.808, 6.465, 22.091], [5.802, 10.373, 16.796], [1.443, 4.714, 21.818], [0.047, 3.104, 19.242], [6.688, 4.716, 21.806], [9.197, 4.632, 19.423], [3.931, 2.969, 23.587], [6.373, 9.959, 23.624], [5.225, 1.214, 23.21], [3.881, 4.277, 18.887], [2.561, 6.467, 22.111], [6.862, 0.357, 18.488], [7.806, 9.965, 22.09], [1.117, 2.963, 23.635], [7.546, 3.515, 19.858], [6.786, 2.87, 15.261], [0.514, 5.648, 19.414], [5.225, 4.715, 23.207], [9.175, 2.965, 23.566], [-0.031, 4.712, 23.201], [1.615, 1.843, 10.912], [8.115, 10.042, 19.975], [2.651, 6.818, 19.952], [3.97, 1.221, 21.629], [3.97, 8.215, 21.627], [6.374, 6.465, 23.622], [1.116, 6.465, 23.628], [2.045, 3.341, 17.044], [6.689, 8.214, 21.803], [9.217, 1.218, 21.609], [5.515, 1.957, 18.652], [7.282, 10.14, 14.439], [9.218, 8.219, 21.611], [8.956, 4.577, 17.4], [8.397, 1.457, 17.722], [5.227, 8.212, 23.206], [8.994, 6.293, 16.08], [6.373, 2.966, 23.624], [-0.031, 8.216, 23.198], [5.417, 6.637, 19.158], [2.558, 9.968, 22.11], [3.929, 9.968, 23.582], [8.784, 4.647, 14.819], [1.114, 9.966, 23.631], [3.676, 9.677, 16.308], [8.147, 6.42, 19.896], [1.888, 4.157, 18.904], [1.612, 1.873, 13.838], [9.176, 6.466, 23.565], [3.929, 6.467, 23.587], [2.453, 2.484, 19.956], [6.939, 8.834, 15.92], [2.036, 9.61, 15.174], [1.307, 7.341, 18.506], [5.25, 9.905, 19.501], [5.73, 4.648, 19.218], [7.806, 2.966, 22.091], [3.854, 1.02, 19.472], [1.442, 1.217, 21.816], [9.218, 4.713, 21.613], [-0.644, 7.179, 17.655], [1.444, 8.219, 21.818], [3.968, 4.72, 21.628], [3.064, 8.359, 17.844], [9.173, 9.971, 23.564], [6.689, 1.214, 21.812], [7.155, 6.773, 16.502], [8.834, 8.228, 19.242], [7.123, 4.182, 13.686], [4.599, 2.463, 16.382], [8.49, 2.861, 16.306], [7.806, 9.095, 17.71], [2.614, 10.02, 20.04], [1.887, 5.858, 17.194], [6.02, 5.692, 14.278], [6.154, 0.351, 12.523], [8.575, 3.769, 12.3], [3.621, 3.733, 11.698], [4.992, 8.057, 15.796], [5.787, 2.857, 12.808], [3.287, 0.749, 17.533], [0.191, 8.96, 19.194], [3.679, 4.762, 15.601], [9.525, 10.0, 13.938], [4.212, 0.532, 14.739], [0.143, 0.865, 19.618], [0.236, 3.249, 13.684], [2.627, 0.108, 13.521], [8.887, 8.087, 15.116], [0.974, 4.653, 14.993]]}, "run_times": ["melt and quench of 2 cells with the learned potential PET-MAD, 64 runs (166 atoms): 2,901 to 5,282 s each on 4 vCPUs (AMD EPYC, Intel Xeon).", "r²SCAN relaxation, 128 runs (166 atoms): 140 to 1,942 s each on 16 vCPUs (AMD EPYC, Intel Xeon).", "HSE06 single point, 4 runs (166 atoms): 425 to 568 s each on 16 vCPUs (AMD EPYC)."]}